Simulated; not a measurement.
{"formula": "Fe7Al3H2", "space_group": "Cmmm", "property": "magnetic ground state among collinear orders", "method": {"name": "r²SCAN", "program": "dft", "known_error": "On metals of V to Ni other than oxides and halides in our tests, it told rightly whether a magnet has a net moment or is an antiferromagnet in 82 of 96, made strong magnets' net moments 14% too large on average, and gave moments to 13 of 22 that have no magnetic order. Its competing phases and elements may have used any of our builds. Put on one zero, their energies agreed within 0.13 meV per atom in nine of ten, but about one magnetic run in fifty ended in another state."}, "notes": ["The moments are spins alone, and a site's is that within a sphere whose radius is about 0.4 of its atom's shortest bond.", "A label such as Fe1 counts that element's sites, in the structure's order.", "Moments that are too large can reverse the polarisation's sign, as they do in iron.", "In our tests r²SCAN made most magnetic metals' net moments too large, a few by over half. A weak moment can be several times too large, and even a large one may not be real."], "caution": "Some of these results are doubtful; see the notes after them.", "structure": {"cell": {"a": 3.68, "b": 18.623, "c": 3.717}, "sites": [["Fe", "2a", 0, 0, 0], ["Fe", "4i", 0, 0.2023, 0], ["Fe", "4i", 0, 0.4006, 0], ["Fe", "4j", 0, 0.0991, 0.5], ["Al", "2c", 0.5, 0, 0.5], ["Al", "4j", 0, 0.3026, 0.5], ["H", "4i", 0, 0.1004, 0]], "relaxed_in": "r²SCAN", "starting_structure": "a calculated one, made by putting other elements into a structure from the Materials Project or the Crystallography Open Database and relaxing it with the learned potential PET-OMat"}, "values": {"magnetic_order": "ferromagnetic", "kind_of_order_is_decided_in_this_method": true, "net_moment_μB_per_formula_unit": 17.08, "magnetisation_T": 1.56, "site_moments_μB": {"Fe1": 2.35, "Fe2": 2.38, "Fe3": 2.37, "Fe4": 2.36, "Al1": -0.15, "Al2": -0.12}, "spin_polarisation_at_fermi_level_percent": -32, "list_of_orders": [{"order": "parallel spins", "energy_meV_per_magnetic_atom": 0}, {"order": "spins opposed in all of the Fe2–Fe2 pairs at 2.55 Å, none of the Fe1–Fe3 pairs at 2.61 Å, none of the Fe3–Fe4 pairs at 2.62 Å, none of the Fe2–Fe3 pairs at 2.65 Å and none of the Fe4–Fe4 pairs at 3.68 Å", "energy_meV_per_magnetic_atom": 39}, {"order": "spins opposed in none of the Fe2–Fe2 pairs at 2.55 Å, none of the Fe1–Fe3 pairs at 2.61 Å, half of the Fe3–Fe4 pairs at 2.62 Å, none of the Fe2–Fe3 pairs at 2.65 Å and none of the Fe4–Fe4 pairs at 3.68 Å", "energy_meV_per_magnetic_atom": 104}]}, "ground_state": {"method": "r²SCAN", "program": "dft", "energy_above_hull_meV_per_atom": 43}, "notes_on_the_results": {"notes": ["By their coarse meshes of k-points, the list's energies can be several meV off.", "The polarisation is averaged over about 0.1 eV, and is negative since it favours the minority spin.", "This is the lowest state found from 42 collinear starts. The list's distances and energies, per Fe, are from rougher runs with fewer k-points, on the structure relaxed from parallel spins. With the two compared states relaxed and with the full k-points, the best other state lies 21 meV per Fe higher. The list leaves out further states, from +106 up.", "The best other state, which lay at +39 meV per Fe in the rougher runs, has relaxed into a structure that differs from the ground state's by a strain of up to 4.2% and shifts of up to 0.09 Å. A start with parallel spins that is relaxed from there reaches no clearly lower form."]}}